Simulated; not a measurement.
{"formula": "Rb", "space_group": "Im-3m", "property": "the elastic constants, and the bulk, shear and Young's moduli", "method": {"name": "small strains, starting from the crystal as relaxed in PBE+D3", "program": "our DFT code", "run_in": "PBE+D3", "as_run": ["Our DFT code strained the relaxed crystal, in PBE+D3."], "in_general": "The cell is strained slightly along each independent direction, its atoms are relaxed, and the elastic constants are read from the stresses, in the ground state's own method and magnetic order. The moduli are Hill's means for a dense polycrystal at 0 K. They say how a perfect crystal gives at first, and nothing of when it yields or breaks. Our DFT code, VASP or ABINIT gives the forces and stresses, and our own scripts fit the constants to them. Outside our DFT code they also relax the atoms, and they correct VASP's stress for its cutoff."}, "notes": ["Our DFT code strained the relaxed crystal, in PBE+D3."], "caution": "Some of these results are doubtful; see the notes after them.", "values": {"bulk_modulus_in_GPa": 3, "shear_modulus_in_GPa": 1, "Young's_modulus_in_GPa": 3}, "structure": {"cell": {"a": 5.553}, "sites": [["Rb", "2a", 0, 0, 0]], "relaxed_in": "PBE+D3", "starting_structure": "a measured one from the Crystallography Open Database"}, "notes_on_the_results": {"notes": ["Elastic constants in GPa (atoms relaxed under strains of about 2%): C₁₁ = 3.6, C₁₂ = 3.0, C₄₄ = 2.3.", "A polycrystal, by Hill's mean: bulk modulus 3.2 GPa, shear modulus 1.1 GPa, Young's modulus 2.9 GPa, Poisson's ratio 0.35. The crystal is so anisotropic that the mean is only a rough guide, since Reuss's and Voigt's bounds put the shear modulus between 0.6 and 1.5 GPa."]}, "run_times": {"this_calculation": ["Our DFT code, PBE+D3 relaxation in a fixed cell for the elastic constants, 2 runs (1 atom, 17×17×17 k-mesh, 1 step): 6 s each on 4 vCPUs (AMD EPYC)."]}}